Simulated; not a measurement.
{"title": "Diffusion of Ta through NbSi₂, by Nb vacancies", "series": ["Guests in NbSi₂, on the Nb site", "Ta in silicides, on a metal's site"], "method": "Plane-wave PAW DFT in our DFT code, in a neutral periodic cell of the ideal crystal, of fixed size, at 0 K, with no zero-point energy or spin–orbit coupling. The learned potential PET-OMat-S 1.0 proposed starting structures, and gives none of the values. r²SCAN relaxed them with quicker settings: a 2×2×2 k-mesh, a smearing of 0.2 eV, coarser grids, larger cores for a host's late metals, and plane waves that fade out around 390 eV. r²SCAN's energies are single points at those structures, on a 5×5×5 mesh (interpolated from a coarser one) with that cutoff at 390 eV and a search for lower electronic and magnetic states, and are extrapolated from a smearing of 0.1 eV to none. PBEsol, RPBE and optB86b-vdW gave single points on the coarse mesh, with spin only where r²SCAN has moments and with those structures stretched to each one's own lattice, and take r²SCAN's correction for the mesh. Tantalum has 13 valence electrons.", "search": "The potential found 15 forms and tried 62 paths between them. r²SCAN then made 16 relaxations, screened the saddles that could matter by single points, and made 7 climbing-image elastic bands, from bent starts. No saddle's vibrations were calculated. The search allows one vacancy, within 5.9 Å of the guest, and at most one host atom on a wrong site, so it leaves out clusters of vacancies. This is diffusion through the perfect lattice, while in a real film grain boundaries are often much faster.", "definitions": "The migration barrier is the highest saddle of the lowest path found on which the guest can travel without end, over the defect's lowest form. The pair has to travel as a whole, so the vacancy must also get round the guest, or leave it and come back. A binding energy is positive where the two attract. The activation energies are the highest saddle over the lone guest on its site, with and without the cost of making the vacancy, and hold at low temperature while few guests are paired. But where a vacancy costs less than the binding energy, most guests on these sites are paired in equilibrium, so the one with equilibrium vacancies counts from the pair, and equals the migration barrier. Clusters aren't allowed for. A guest that prefers another sort of site has to pay that difference too. A removed host atom goes to a reservoir at either of two limits. Each is where the host meets that pure element (body-centred cubic Nb; diamond-cubic Si) or, if that comes first, where the other element's vacancies cost nothing. Each method has its own limits, which are named as in r²SCAN. These are outer bounds, which ignore antisites, the host's other compounds and any that the guest would form. A relaxation volume is by how much the defect would swell the crystal at a fixed shape (which the bulk modulus also assumes), and directions are on the conventional cell's three axes.", "known_errors": "Against measurements, the main method's activation energies with equilibrium vacancies, taken at a pure element's chemical potential or midway between the two and not at these records' narrower limits, were 51% off on average (2.25 eV, and at worst 101% too high, for Mo in MoSi₂) for 10 cases in TiC, ZrC, NbC, NiAl, MoSi₂, TiSi₂, CoSi₂ and TiN, and 9 were too high. That misses our mark for the values. The other functionals erred alike. The cell's size and the search's limits explain a part. The rest, which wasn't tested, is probably that real samples are off stoichiometry, and diffuse by clusters of defects or along boundaries. So diffusion in a real film may be many decades faster. The barrier wasn't checked apart from the other terms. In tests, a final mesh 1.6 times as dense moved 9 barriers by 0.01 eV on average (0.4% of their size, and 0.03 eV at most), and 21 vacancies' formation energies by 0.03 eV on average (1.4% of their size, and 0.13 eV at most). Cells of twice the size moved 14 barriers by 0.09 eV on average (3.0% of their size, and 0.39 eV at most), and 12 vacancies' formation energies by 0.07 eV on average (2.3% of their size, and 0.29 eV at most). VASP in our DFT code's place moved 7 barriers by 0.01 eV on average (0.3% of their size, and 0.02 eV at most), and 4 vacancies' formation energies by 0.01 eV on average (0.3% of their size, and 0.02 eV at most). The search can miss a lower path or form. Of 53 routes that a test searched again, twice as hard and with other potentials, 4 ended with a saddle or a resting form over 0.1 eV lower, and 2 with one that much higher, by up to 23% of the barrier. Binding energies are less sure in proportion. The denser mesh moved 7 of them by 0.03 eV on average (9% of their size, and 0.06 eV at most), and the larger cells moved 10 by 0.04 eV (10%, and 0.14 eV at most).", "doubts": ["Some of these results are doubtful; see the notes after them."], "host": {"name": "NbSi₂", "structure": "CrSi₂ type", "space_group": "P6_222 (180)", "r²SCAN lattice constants, Å": [4.795, 4.795, 6.582], "r²SCAN bulk modulus, GPa": 185, "supercell": "162 sites, at least 13.16 Å from their images", "formation energy, eV per atom": {"r²SCAN": -0.54, "PBEsol": -0.66, "RPBE": -0.53, "optB86b-vdW": -0.53}, "r²SCAN mean Bader charges, e": {"Nb": 0.9, "Si": -0.45}, "r²SCAN chemical potentials, in eV from the pure elements'": {"Nb-rich": {"Nb": 0.0, "Si": -0.8}, "Si-rich": {"Nb": -1.61, "Si": 0.0}}}, "values": {"migration barrier, eV": {"r²SCAN": 5.05, "PBEsol": 5.01, "RPBE": 4.75, "optB86b-vdW": 4.84}, "vacancy's formation energy, eV": {"against pure Nb": {"r²SCAN": 3.97, "PBEsol": 3.84, "RPBE": 3.58, "optB86b-vdW": 3.65}, "Nb-rich": {"r²SCAN": 3.97, "PBEsol": 3.84, "RPBE": 3.58, "optB86b-vdW": 3.65}, "Si-rich": {"r²SCAN": 2.36, "PBEsol": 1.87, "RPBE": 2.0, "optB86b-vdW": 2.05}}, "activation energy with equilibrium vacancies, eV": {"Nb-rich": {"r²SCAN": 9.01, "PBEsol": 8.85, "RPBE": 8.33, "optB86b-vdW": 8.49}, "Si-rich": {"r²SCAN": 7.41, "PBEsol": 6.87, "RPBE": 6.75, "optB86b-vdW": 6.89}}, "binding energy of the lowest pair, eV": {"r²SCAN": 0.0, "PBEsol": 0.0, "RPBE": 0.0, "optB86b-vdW": 0.0}, "activation energy at a fixed concentration of vacancies, eV": {"r²SCAN": 5.04, "PBEsol": 5.01, "RPBE": 4.75, "optB86b-vdW": 4.84}, "r²SCAN binding energy of a pair 4.7 Å apart, partly with the quicker settings, eV": 0.0, "the path's highest hop that moves the guest": {"in which": "the guest moves 3.31 Å", "its top over the lowest pair, eV": {"r²SCAN": 4.94, "PBEsol": 4.95, "RPBE": 4.68, "optB86b-vdW": 4.73}}, "directions": "That barrier is for travel in all three dimensions.", "agreement": "r²SCAN, PBEsol, RPBE and optB86b-vdW put the migration barrier from 4.75 to 5.05 eV, a spread of 6% of r²SCAN's value."}, "rates": {"about": "Each is log₁₀ of a rate in s⁻¹, as ν exp(−E/kT) with that functional's energy. ν is 4.9 THz, the frequency in a sine-shaped well of the limiting hop's r²SCAN height, length and mass. That leaves out the entropy and the number of equivalent hops, which can add two or more decades, and an error of 0.1 eV is 0.75 decades at 400 °C.", "one pair's passages over the highest saddle": {"100 °C": {"r²SCAN": -55.5, "PBEsol": -55.0, "RPBE": -51.5, "optB86b-vdW": -52.7}, "400 °C": {"r²SCAN": -25.1, "PBEsol": -24.8, "RPBE": -22.9, "optB86b-vdW": -23.5}, "800 °C": {"r²SCAN": -11.0, "PBEsol": -10.8, "RPBE": -9.6, "optB86b-vdW": -10.0}}}, "the lowest form, in r²SCAN": {"form": "The guest is on a site of Nb, 0.0 Å from its centre. Empty site: Nb (5.0 Å from the guest).", "guest's nearest atoms' distances, Å": {"Si": [2.61, 2.61, 2.61, 2.68, 2.71, 2.72, 2.73, 2.74, 2.83, 2.84], "Nb": [3.23, 3.23, 3.24, 3.25]}, "guest's Bader charge, e": 0.94, "guest's Bader volume, Å³": 14.1, "guest's moment, μB": 0.0, "relaxation volume, Å³": -5.0, "atoms around the guest (x y z from it, Å)": "Si -1.25 -0.65 2.20; Si 1.26 0.66 2.20; Si 1.26 -0.65 -2.20; Si -1.20 0.80 -2.27; Si -2.38 1.31 -0.01; Si -2.38 -1.30 0.00; Si 2.40 1.31 0.01; Si 2.40 -1.31 0.00; Si 0.00 -2.83 0.00; Si -0.01 2.84 -0.01; Nb 1.21 2.07 -2.16; Nb -1.18 -2.05 -2.20; Nb -1.19 2.07 2.19; Nb 1.20 -2.07 2.19"}, "the highest saddle, in r²SCAN": {"on a hop in which": "an atom of Nb moves 3.31 Å", "that atom's nearest atoms' distances, Å": {"Si": [2.45, 2.45, 2.47, 2.48, 2.91, 2.92]}, "guest's nearest atoms' distances, Å": {"Si": [2.56, 2.6, 2.62, 2.62, 2.72, 2.72, 2.73, 2.76, 2.79, 2.87], "Nb": [3.24, 3.27, 3.31]}, "guest's Bader charge, e": 0.91, "guest's Bader volume, Å³": 14.3, "guest's moment, μB": 0.0, "relaxation volume, Å³": 3.0, "atoms around the guest (x y z from it, Å)": "Si -1.53 0.41 -2.00; Si 1.16 -0.65 -2.24; Si 1.27 0.65 2.20; Si -1.24 -0.67 2.21; Si 0.08 2.71 -0.08; Si 2.38 -1.32 0.00; Si 2.33 1.42 -0.04; Si -2.40 -1.36 0.03; Si -2.45 1.33 0.09; Si 0.01 -2.87 0.02; Nb -1.18 2.05 2.21; Nb 1.20 -2.09 2.20; Nb -1.23 -2.17 -2.17"}, "path": {"about": "Energies here are r²SCAN's with the quicker settings, over form A, which is the lowest with the final ones. These hops can be repeated without end, and each round advances the guest by 2.19 Å along [0 0 1] on average.", "forms": {"A": {"energy, eV": 0.0, "form": "The guest is on a site of Nb, 0.0 Å from its centre. Empty site: Nb (5.0 Å from the guest)."}, "B": {"energy, eV": 0.0, "form": "The guest is on a site of Nb, 0.03 Å from its centre. Empty site: Nb (4.7 Å from the guest)."}, "C": {"energy, eV": 0.01, "form": "The guest is on a site of Nb, 0.02 Å from its centre. Empty site: Nb (4.8 Å from the guest)."}, "D": {"energy, eV": 0.0, "form": "The guest is on a site of Nb, 0.03 Å from its centre. Empty site: Nb (3.3 Å from the guest)."}}, "hops": [{"from": "A", "to": "B", "in which": "an atom of Nb moves 3.31 Å", "top, eV": 4.8}, {"from": "B", "to": "C", "in which": "an atom of Nb moves 3.31 Å", "top, eV": 5.06}, {"from": "C", "to": "B", "in which": "an atom of Nb moves 3.31 Å", "top, eV": 5.06}, {"from": "B", "to": "A", "in which": "an atom of Nb moves 3.31 Å", "top, eV": 4.8}, {"from": "A", "to": "D", "in which": "an atom of Nb moves 3.31 Å", "top, eV": 5.09}, {"from": "D", "to": "D", "in which": "the guest moves 3.31 Å", "top, eV": 5.02}, {"from": "D", "to": "A", "in which": "an atom of Nb moves 3.31 Å", "top, eV": 5.09}]}, "notes_on_the_results": {"doubts": ["A host atom's hop limits the path, and atoms can take wrong sites well under its top. Cycles with two host atoms on wrong sites weren't tried, so the barrier is an upper bound."]}, "run_times": ["r²SCAN relaxation of the perfect supercell, in our DFT code (162 atoms): 75 s on 16 vCPUs (AMD EPYC).", "r²SCAN single points at the full cutoff, on the fine mesh with a search for lower electronic states, and on the coarse mesh, in our DFT code, 10 runs (161 to 162 atoms): 32 to 68 s each on one H100.", "single points in PBEsol, RPBE, optB86b-vdW, in our DFT code, 4 runs (161 to 162 atoms): 12 to 41 s each on one H100.", "relaxations of a reference crystal or molecule in each functional, in our DFT code, 8 runs (1 to 9 atoms): 5 to 38 s each on 8 vCPUs (AMD EPYC).", "a search for forms and paths with the learned potential PET-OMat-S 1.0, which only proposes structures (161 atoms): 736 s on 8 vCPUs (AMD EPYC).", "a stretch of the search for the lowest path, which is many r²SCAN relaxations and elastic bands, in our DFT code (161 atoms): 283 s on one H100.", "a search for single sites' forms with the learned potential PET-OMat-S 1.0, which only proposes structures, 2 runs (161 to 162 atoms): 61 to 411 s each on 4 vCPUs (AMD EPYC, Intel Xeon).", "r²SCAN relaxations of one site, in our DFT code, 2 runs (161 to 162 atoms): 238 to 396 s each on 8 vCPUs (AMD EPYC)."]}